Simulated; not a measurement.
{"formula": "SrPtBr4", "space_group": "I-4m2", "property": "band gap", "method": {"name": "HSE06, without phonons or spin–orbit coupling, but for the values that name the coupling", "program": "dft", "known_error": "In our tests on nine compounds of Pd, Pt or Ir without moments, none an oxide, fluoride or chloride, HSE06 missed the measured gap by 0.3 eV on average, either way."}, "notes": ["The change that spin–orbit coupling makes to the gap is from HSE06 made self-consistent with it.", "Coordinates of k are in the reciprocal axes of the conventional cell."], "structure": {"cell": {"a": 7.141, "c": 7.608}, "sites": [["Sr", "2a", 0, 0, 0], ["Pt", "2c", 0, 0.5, 0.25], ["Br", "8h", 0.2418, 0.7418, 0.25]], "relaxed_in": "r²SCAN+rVV10", "starting_structure": "a calculated one from the Alexandria database"}, "values": {"band_gap_eV": 2.61, "gap_type": "indirect", "valence_top_at": "zone-boundary point k = (0.5, 0.5, 0)", "conduction_bottom_at": "zone-boundary point k = (0.5, 0.5, 0.5)", "least_direct_gap_eV": 2.69, "least_direct_gap_at": "zone-boundary point k = (0.5, 0.5, 0)", "band_gap_with_spin_orbit_eV": 2.49, "least_direct_gap_with_spin_orbit_eV": 2.59}, "ground_state": {"method": "r²SCAN+rVV10", "program": "dft", "energy_above_hull_meV_per_atom": 88, "band_gap_eV": 1.58, "band_gap_with_spin_orbit_eV": 1.43, "magnetic_order": "none"}, "run_times": {"this_property": ["HSE06 single point with band energies, 2 runs (6 atoms): 11 s (3×3×3 k-mesh, bands at 3 k-points) and 13 s (75 k-points, bands at 4 k-points) on 16 vCPUs (Intel Xeon).", "HSE06+SOC single point with band energies (6 atoms, 3×3×3 k-mesh, bands at 3 k-points): 76 s on 16 vCPUs (Intel Xeon).", "Together these used 27 vCPU-minutes."]}}